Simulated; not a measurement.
{"formula": "Sb2S3", "space_group": "P-1", "property": "point defect", "of": {"defect": "Sb on S's site", "site": ["S", "2i", 0.2777, 0.4308, 0.6141]}, "method": {"name": "r²SCAN+rVV10 supercell at one k-point, searched from several starting structures in PBEsol, corrected for its size, and set against HSE06's band edges", "program": "VASP 6.6.1, with our DFT code for the band edges and the permittivity, and pydefect 0.10.1 for the correction"}, "notes": ["The remaining notes are on the crystal's structure and ground state.", "The gap in r²SCAN+rVV10 is typically 20 to 30% too narrow, by our tests."], "caution": "Some of these results are doubtful; see the notes after them.", "structure": {"cell": {"a": 6.211, "b": 8.804, "c": 10.501, "alpha": 100.19, "beta": 97.85, "gamma": 89.09}, "sites": [["Sb", "2i", 0.0624, 0.1378, 0.1507], ["Sb", "2i", 0.1632, 0.8184, 0.3454], ["Sb", "2i", 0.42, 0.6965, 0.6632], ["Sb", "2i", 0.3882, 0.3664, 0.8343], ["S", "2i", 0.0593, 0.0904, 0.3766], ["S", "2i", 0.0383, 0.27, 0.8752], ["S", "2i", 0.2321, 0.394, 0.2366], ["S", "2i", 0.2777, 0.4308, 0.6141], ["S", "2i", 0.3106, 0.7678, 0.8841], ["S", "2i", 0.4879, 0.892, 0.2608]], "relaxed_in": "r²SCAN+rVV10", "starting_structure": "a guess, made by putting other elements into another crystal's structure, and relaxing or resizing it with learned potentials"}, "values": {"host_band_gap_eV": 2.44, "stable_charges": [3, 1, 0, -1], "transition_levels": [{"charges": "+3/+1", "above_valence_band_eV": 0.43, "below_conduction_band_eV": 2.01}, {"charges": "+1/0", "above_valence_band_eV": 1.25, "below_conduction_band_eV": 1.19}, {"charges": "0/-1", "above_valence_band_eV": 1.28, "below_conduction_band_eV": 1.16}], "formation_energy_with_fermi_level_at_valence_band_top_eV": {"+3": -1.0, "+2": -0.23, "+1": -0.14, "0": 1.11, "-1": 2.4}, "formation_energy_with_fermi_level_in_mid_gap_eV": 1.08, "growth_for_these_energies": {"favours_the_defect": "most", "chemical_potentials_from_elements_at_0_K_eV": {"Sb": -0.03, "S": -0.44}, "in_equilibrium_with": ["solid SbS (structure by analogy)"]}, "opposite_growth": {"chemical_potentials_from_elements_at_0_K_eV": {"Sb": -0.47, "S": -0.15}, "in_equilibrium_with": ["solid SbS₂ (structure by analogy)"], "adds_to_formation_energy_eV": 0.73}, "unpaired_electrons": {"+3": 0, "+1": 0, "0": 1, "-1": 0}, "capture_of_a_carrier": {"charge_before": -1, "captures": "hole", "zero_phonon_line_eV": 1.28, "relaxation_energy_eV": 0.43, "mean_phonon_energy_meV": 17, "huang_rhys_factor": 25.8, "classical_barrier_to_nonradiative_capture_eV": 0.43, "emission_peak_if_radiative_eV": 0.86, "emission_width_at_300_K_eV": 0.36}}, "ground_state": {"method": "r²SCAN+rVV10", "program": "our DFT code", "energy_above_hull_meV_per_atom": 39, "magnetic_order": "none"}, "notes_on_the_results": {"notes": ["Charges from +3 to −1 were calculated, in a supercell of 60 atoms whose images lie 10.9 Å apart. There, at one mean-value k-point, away from Γ, VASP relaxed 19 defect structures with PBEsol, and then, with r²SCAN+rVV10, the best at each charge that the defect held. A relaxation stops, often at its first step in the second functional, once it is predicted to gain under 4 meV more in the first or 8 meV in the second, and that gain is counted. One that runs out of steps may have up to 50 meV left. The size correction (after Kumagai and Oba) uses a static permittivity of 8.0 to 12.2 by axis. Of three sites it is on the one that is lowest at a charge of −1, by 0.18 and 0.38 eV in PBEsol. Its other charges were started only there, and on another site its levels may differ. Of the six sites that S has, only three were calculated.", "Aligned by the mean electrostatic potential, HSE06's valence-band top lies 0.32 eV below r²SCAN+rVV10's, and its conduction-band bottom 0.18 eV above r²SCAN+rVV10's, whose gap is 1.94 eV with the supercell's settings. These values leave out spin–orbit coupling, which narrows the ground state's gap by 0.03 eV. Unless it is said below, a deep level stays put while those edges move, so its depth changes by that edge's shift.", "The level (+3/+1) takes more than one electron at once (negative U), and there the charge +2 lies 0.34 eV higher.", "At a charge of −1, it has 3 Sb at 2.84 to 3.07 Å, where S had 2 Sb at 2.47 Å, and lies 0.5 Å off the site. At a charge of 0, with one unpaired electron and 57% of the atoms' spin on one Sb, it has 2 Sb at 2.85 to 2.88 Å and 1 S at 3.48 Å, where S had 2 Sb at 2.47 Å, and lies 0.5 Å off the site. At a charge of +1, it has 1 S at 2.57 Å and 2 Sb at 2.95 Å, where S had 2 Sb at 2.47 Å, and lies 1.3 Å off the site. At a charge of +3, it has 2 S at 2.44 to 2.61 Å and 1 Sb at 2.94 Å, where S had 2 Sb at 2.47 Å (of which 1 Sb is now 3.47 Å away), and lies 1.3 Å off the site, and one Sb atom has moved 2.1 Å away from the defect's site.", "At a charge of −1 the defect can capture a hole from the valence-band top, which frees 1.28 eV. The atoms then move, by 7.1 amu^½ Å in mass-weighted distance, and give 0.43 eV to phonons, so the emission peaks at 0.86 eV. Of that relaxation, 0.07 eV is the correction for the cell's size, mostly for the ions' polarisation beyond it. The motion and its forces are only those within the cell. By the forces that set off that motion, the phonons' mean energy is 17 meV, and so the Huang–Rhys factor is 26. That makes the band 0.20 eV wide at half its height in the cold, and 0.36 eV at 300 K. The two states' parabolas cross 0.43 eV up, which is the classical barrier to capture without light. Any error in HSE06's gap passes into these energies. Stiff modes rule the phonons' mean energy, so the Huang–Rhys factor is a lower bound. In our tests in GaN, this method's emission peaks were 0.15 to 0.9 eV too low.", "At a charge of +3 at least one starting structure didn't settle, or rearranged the whole cell, and is left out.", "With the Fermi level less than 0.33 eV above the valence-band top, or less than 0.04 eV below the conduction-band bottom, its energy is below zero, so it would form until it had pushed the Fermi level back.", "The charge 0 is stable by only 0.02 eV, which is within this method's error, so it may not be stable at all. Only the nearest neighbours are listed, so longer bonds may be left out. HSE06 often makes so wide a gap too narrow, by a few tenths of an eV or, in the widest, by over 2 eV, so levels may lie further from one edge or both than is given, and one just inside the true gap may be missed. The edges' error also passes into the formation energies of charged states, and of those with a shallow or localised carrier.", "The remaining notes are on the crystal's structure and ground state.", "The crystal lies 39 meV per atom above another structure of this formula, one from the Materials Project in space group Pnma, whose strongest bonds, judged by their lengths, form chains."], "on_the_method": {"known_error": "This sort of defect wasn't checked systematically, but donors' levels deeper than 0.1 eV were 0.4 eV from measured ones on average, and anion vacancies' 0.6 eV; formation energies were 0.5 eV off for Schottky and Frenkel pairs, nearly all in halides, and a like calculation of neutral oxygen vacancies was 0.8 eV off."}}, "run_times": {"this_property": ["Our DFT code, r²SCAN single point (20 atoms, 24 k-points): 18 s on 4 vCPUs (AMD EPYC).", "Our DFT code, r²SCAN single point (20 atoms, 72 k-points): 14 s on 16 vCPUs (AMD EPYC).", "Our DFT code, r²SCAN single point with band energies, 3 runs (20 atoms, 24 k-points): from 9 s (bands at 15 k-points) to 14 s (bands at 45 k-points) on 16 vCPUs (AMD EPYC), summing to 36 s.", "Our DFT code, HSE06 single point with band energies (20 atoms, 24 k-points, bands at 4 k-points): 4.2 min on 32 vCPUs (AMD EPYC).", "Our DFT code, r²SCAN single point with band energies (20 atoms, 40 k-points, bands at 4 k-points): 11 s on 16 vCPUs (AMD EPYC).", "Our DFT code, r²SCAN DFPT Γ-point phonons, permittivity and Born charges with their ground state (20 atoms, 36 k-points, further k-points of its own for the field's response): 2.2 min on 16 vCPUs (AMD EPYC).", "pydefect, finite-size charge corrections, 21 runs: 2 to 3 s each on 4 vCPUs, summing to 51 s.", "Its runs, timed or not, include those on the perfect crystal, and any on an element, but not those behind its hull of competing phases."]}}